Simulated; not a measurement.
{"title": "F• breaking the Ge–Ge chain bond of (*Ge)(*GeH)GeF₂, on Ge(110), with one H on each top Ge atom (after 1 HF)", "sort": "a radical's attack on a chain bond", "process": "chemical etching, by neutral molecules or atoms in a vacuum, with no ions, light or solvent", "equation": "(*Ge)(*GeH)GeF₂ + F(g) → (*Ge)GeF₃ + *GeH•", "notation": "A star marks an atom that is bound to the rest of the solid, a dot a dangling bond, and (g) one molecule or atom in the gas.", "surface": "Ge(110), with one H on each top Ge atom. On the reacting Ge atom, F took the place of H. The surface had already been through (*Ge)(*GeH)₂GeF + HF(g) → (*Ge)(*GeH)GeF₂ + *GeH₂. Each earlier step gave the lowest such product that a search found, whatever its barrier.", "molecules": ["F, fluorine atom"], "series": [{"series": "A radical breaks one of a surface atom's bonds (the etchant: F; the surface: Ge(110), with one H on each top Ge atom; the site: 1; the atom's end groups: F₂; the atom's bonds to the solid: 2; the atom that the radical attacks: the reacting one; the earlier steps: 1 × HF; the kind of bond: one to the solid)", "what_changes": "the bond", "here": "to *GeH (a chain bond)"}, {"series": "A radical breaks one of a surface atom's bonds (the etchant: F; the atom's end groups: F₂; the atom's bonds to the solid: 2; the atom that the radical attacks: the reacting one; the earlier steps: 1 × HF; the kind of bond: one to the solid)", "what_changes": "the surface and its site, and where an atom has unlike bonds the one that breaks", "here": "Ge(110), with one H on each top Ge atom; site 1; (*Ge)(*GeH)GeF₂; bond to *GeH (a chain bond)"}, {"series": "A radical breaks one of a surface atom's bonds (the etchant: F; the surface: Ge(110), with one H on each top Ge atom; the site: 1; the atom's end groups at first: F; the atom that the radical attacks: the reacting one; the kind of bond: one to the solid; the earlier steps' gas: HF)", "what_changes": "the number of earlier steps on that atom, and where an atom has unlike bonds the one that breaks", "here": "1, (*Ge)(*GeH)GeF₂, bond to *GeH (a chain bond)"}, {"series": "A radical breaks one of a surface atom's bonds (the etchant: X; the surface: Ge(110), with one H on each top Ge atom; the site: 1; the bond: to *GeH (a chain bond); the atom's end groups: X₂; the atom's bonds to the solid: 2; the atom that the radical attacks: the reacting one; the earlier steps: 1 × HX)", "what_changes": "the halogen X", "here": "F"}], "method": {"slab": "The slab was cut from the bulk crystal, with 5 atomic layers and an H-capped back. The lowest layer and its H are held. For this record DFT relaxed all but the 24 held atoms of the slab's 86 (Ge₆₀H₂₄F₂), in a periodic cell of 12.00 by 11.31 Å at 90° (1.36 nm²) that is 25 Å high.", "dft": "Plane-wave PAW DFT, with a cutoff of 570 eV (around which the plane waves fade out), a 2×2 mesh of k-points shifted from Γ by 0.5 and 0.5 of a step, Gaussian smearing of 0.01 eV and a dipole correction. Each gas is one molecule in a box, at the same cutoff. Structures were converged on r²SCAN+rVV10's own forces, to 0.03 eV/Å unless a doubt says otherwise, by our optimiser, in which a learned potential only chooses the next point. Each energy is then a single point with a search for lower electronic states, magnetic ones included. The values in HSE06-D3(BJ), rev-vdW-DF2 and RPBE are such single points on r²SCAN+rVV10's structures, and not those methods' own minima or saddles. RPBE has no dispersion term, so can put a state that dispersion binds, as it does a large adsorbed molecule, far too high.", "search": "Paths were searched with the potential PET-MAD (PET-MAD-S 1.6, learned from r²SCAN without spin), with D3(BJ) added. From 1 choice of reacting atoms it relaxed 80 poses with the bonds half made, tried to climb from 1 of them to saddles, and drove the bonds from 26 other starts, and found 0 paths. A path, or another reaction altogether, may exist. Beside those counts, a second search from 21 new starts, with another learned potential, offered DFT no further path. Paths that begin after some other reaction were refused. That was so for 26 of the first search's tries, so another reaction may come first. Products with no other broken bond were also sought from every side of the bond. A further try sought open lines along which to lead the etchant to the bond, but none looked promising in PET-MAD, so DFT followed none."}, "known_errors": ["For five abstractions of H from silanes and germane by H or Br atoms in the gas, whose measured activation energies are 0.03 to 0.22 eV, r²SCAN+rVV10 and HSE06-D3(BJ) gave no barrier, and CCSD(T) on r²SCAN+rVV10's paths was 67% too low, so all missed our mark. The highest step of one atom's removal didn't predict the measured activation energies of eight whole etches of Si and SiO₂, and missed our mark. Three of those, all by halogens or their atoms, had a stage for which no path to a stable product was found, and the other five were off by 0.8 eV on average (about 80%).", "In a random 44 steps with a whole barrier, a harder search from another seed moved that by a mean 0.04 eV (3%), and lowered no highest saddle by over 0.05 eV, but in two it found only a barrier 0.3 or 0.5 eV (5 or 48%) higher. Of eight with a partial or stray path, it lowered one by 1.05 eV (75% of those barriers' mean). Of 11 with no barrier, it gave a saddle in one. ", "Energies are electronic ones, extrapolated to no smearing, with no zero-point, thermal or entropy terms and no spin–orbit coupling. They hold for this slab and coverage, and the slab's size wasn't varied for this case.", "A surface that earlier steps prepared may not be in its lowest form. ", "So the lack of a path doesn't show that this step is hard.", "An earlier step can leave the site far uphill, by up to 4 eV on diamond and SiC and about 1 eV on H-ended (110) faces of Si and Ge. The next step can relieve that strain, which may then be half or more of its reaction energy."], "doubts": ["Semilocal DFT spreads an unpaired electron too widely, which usually lowers a radical's barriers, and can remove them.", "Some of these results are doubtful; see the notes after them."], "reacting_bonds": {"mechanism_searched": "The radical binds to the reacting Ge atom, and the bond parts. An attack on the bond's other atom is another step.", "where_the_product's_search_began": "directly", "bonds_to_form": ["Ge49–F87"], "bonds_to_break": ["Ge49–Ge55"]}, "outcome": "No path for this step was found, so the barrier is unknown. The search ended thus: “The search with the potential found no path.” The product is the lowest that a separate search with the potential found, relaxed by DFT.", "values": [{"quantity": "barrier", "definition": "No path was found.", "eV": null}, {"quantity": "reaction energy, with further reactions", "definition": "The energy of the surface after the step less that of the reactants apart. It's negative where the step releases energy. It isn't that of the equation as written, since other bonds have changed too (in the surface after the step, Ge49–F87 parted).", "eV": null, "withheld_because": ["The surface after the step isn't the equation's product, since Ge49–F87 parted again as it relaxed."]}], "states": {"about": "All of these are r²SCAN+rVV10's, unless a key names another method. An atom's number is its place in the cell, and a bonded neighbour is any atom within about 1.3 times the sum of the covalent radii, which at a saddle can be a mere contact. Stiff vibrations are the harmonic ones above 1300 cm⁻¹, of the atoms around the reacting bonds alone. Bader's charges are left out where their basins were doubtful, and on a slab with covalent bonds between like atoms, where their signs can mislead. Löwdin's are on another scale, and are too positive by the electrons that their orbitals miss, as their mean shows. Atoms' moments are Hirshfeld's. A slab's gap and edges are those of the whole thin slab at its k-points, surface states and underside included, so they aren't the material's own. Those points omit Γ, so they can overstate even the slab's gap, and serve only to compare states. The dipole is the whole cell's, and is positive where its positive end is on top.", "in_order": [{"state": "the surface before the step", "is": "a minimum", "lengths_Å": {"Ge49–Ge55": 2.45}, "stiff_vibrations_per_cm": [2062, 2079], "bonded_neighbours_Å": {"Ge49": "F85 1.75, F84 1.76, Ge45 2.44, Ge55 2.45", "Ge55": "H78 1.54, Ge53 2.45, Ge38 2.45, Ge49 2.45"}, "loewdin_charges_e": {"Ge49": 1.0, "Ge55": 0.06, "mean of all atoms": 0.03}, "gap_eV": {"r²SCAN+rVV10": 2.06, "HSE06-D3(BJ)": 2.43}, "band_edges_from_the_vacuum_eV": {"r²SCAN+rVV10": {"highest_filled": -5.23, "lowest_empty": -3.18}, "HSE06-D3(BJ)": {"highest_filled": -5.41, "lowest_empty": -2.98}}, "dipole_e_Å": -0.21}, {"state": "the arriving gas", "is": "an atom of F", "bonded_neighbours_Å": {"F87": "none"}, "loewdin_charges_e": {"F87": 0.0, "mean of all atoms": 0.0}, "moments_muB": {"molecule": 1.0, "F87": 1.0}}, {"state": "the surface after the step", "is": "a minimum", "lengths_Å": {"Ge49–F87": 2.67, "Ge49–Ge55": 3.25}, "stiff_vibrations_per_cm": [2088, 2094], "bonded_neighbours_Å": {"Ge49": "F85 1.77, F84 1.77, Ge45 2.53", "Ge55": "H78 1.54, F87 1.78, Ge53 2.43, Ge38 2.46", "F87": "Ge55 1.78"}, "loewdin_charges_e": {"Ge49": 0.96, "Ge55": 0.59, "F87": -0.47, "mean of all atoms": 0.03}, "moments_muB": {"cell": 1.0, "Ge49": 0.31, "Ge45": 0.21}, "gap_eV": {"r²SCAN+rVV10": 0.71, "HSE06-D3(BJ)": 1.06}, "band_edges_from_the_vacuum_eV": {"r²SCAN+rVV10": {"highest_filled": -5.03, "lowest_empty": -4.32}, "HSE06-D3(BJ)": {"highest_filled": -5.22, "lowest_empty": -4.16}}, "dipole_e_Å": -0.35, "other_bonds_since_the_reactants": "Ge55–F87 formed"}]}, "structures": {"about": "Positions in Å of the reacting groups and the atoms that hold them, with the vacuum along +z. The minima and saddles are r²SCAN+rVV10's. The slab is periodic in its plane, so two bonded atoms may be printed a cell apart.", "the surface before the step": "Ge38 4.03 4.24 13.22; Ge45 5.99 -0.10 13.17; Ge49 5.55 1.02 15.30; Ge53 1.96 1.47 15.21; Ge55 3.96 2.88 15.25; H78 4.02 3.76 16.51; F84 4.49 -0.10 16.15; F85 6.89 0.77 16.40", "the surface after the step": "Ge38 4.02 4.27 13.25; Ge45 6.00 -0.14 13.11; Ge49 5.79 1.00 15.36; Ge53 1.95 1.38 15.24; Ge55 3.46 3.27 15.43; H78 2.65 4.35 16.16; F84 4.49 0.15 16.22; F85 7.10 0.25 16.27; F87 4.76 3.11 16.64"}, "notes_on_the_results": {"doubts": ["By the surface after the step, Ge49–F87 parted too. The equation doesn't show that, and the energies include it."]}, "run_times": ["r²SCAN+rVV10 relaxation, with the learned potential PET-MAD choosing the steps, 8 runs (84 to 87 atoms): 65 to 1,909 s each on 16 vCPUs (AMD EPYC, AMD EPYC 9755, Intel Xeon).", "r²SCAN+rVV10 single point, with a search for lower electronic states, 10 runs (84 to 87 atoms): 136 to 1,773 s each on 16 vCPUs (AMD EPYC, AMD EPYC 9755, Intel Xeon, Intel Xeon 6975P-C).", "search for the lowest product with the learned potential PET-MAD and D3(BJ), 2 runs (86 to 87 atoms): 189 to 210 s each on 16 vCPUs (AMD EPYC, Intel Xeon).", "r²SCAN+rVV10 relaxation of a molecule in the DFT code, with the learned potential PET-MAD choosing the steps, 2 runs (1 to 2 atoms): 11 to 19 s each on 8 vCPUs (AMD EPYC).", "r²SCAN+rVV10 single point of a molecule in the DFT code, with a search for lower electronic states, 2 runs (1 to 2 atoms): 17 to 22 s each on 8 vCPUs (AMD EPYC).", "relaxations with the learned potential PET-MAD and D3(BJ) (86 atoms): 130 s on 8 vCPUs (AMD EPYC).", "search for the step's paths with the learned potential PET-MAD and D3(BJ), 2 runs (87 atoms): 629 to 3,367 s each on 16 vCPUs (AMD EPYC).", "starts for a second search with the learned potential PET-MAD and D3(BJ), 2 runs (87 atoms): 124 to 177 s each on 8 vCPUs (AMD EPYC).", "searches for saddles and their ends with a learned potential, and not DFT, 2 runs (87 atoms): 14 s each on one shared H100.", "rev-vdW-DF2 single point of a molecule in the DFT code, with a search for lower electronic states (1 atoms): 17 s on 8 vCPUs (AMD EPYC).", "RPBE single point of a molecule in the DFT code, with a search for lower electronic states (1 atoms): 8 s on 8 vCPUs (AMD EPYC).", "HSE06-D3(BJ) single point of a molecule in the DFT code, with a search for lower electronic states (1 atoms): 10 s on 8 vCPUs (AMD EPYC).", "rev-vdW-DF2 single point, with a search for lower electronic states, 3 runs (86 to 87 atoms): 172 to 332 s each on 16 vCPUs (AMD EPYC, Intel Xeon).", "RPBE single point, with a search for lower electronic states, 3 runs (86 to 87 atoms): 82 to 169 s each on 16 vCPUs (AMD EPYC, Intel Xeon).", "HSE06-D3(BJ) single point, with a search for lower electronic states, 3 runs (86 to 87 atoms): 29 to 36 s each on one H100.", "r²SCAN+rVV10 force constants by finite differences in the DFT code, 4 runs (86 to 87 atoms): 734 to 6,469 s each on 16 vCPUs (AMD EPYC, Intel Xeon).", "r²SCAN+rVV10 force constants by finite differences in the DFT code (1 atoms): 24 s on 8 vCPUs (AMD EPYC).", "r²SCAN+rVV10 search for saddles and their ends in the DFT code, with the learned potential PET-MAD choosing the steps (87 atoms): 2,707 s on 16 vCPUs (AMD EPYC).", "search for open lines to the bond with the learned potential PET-MAD and D3(BJ) (87 atoms): 385 s on 16 vCPUs (Intel Xeon).", "search for an intact product with the learned potential PET-MAD and D3(BJ) (87 atoms): 470 s on 16 vCPUs (Intel Xeon)."]}